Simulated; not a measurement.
{"step": "Ni(tmeda)Cl2* + SiI3* → Ni(tmeda)Cl* + SiClI3*", "abbreviations": {"tmeda": "tetramethylethylenediamine, C6H16N2"}, "face": "NiSi(010)", "about": "Part of a network of reactions for the thermal atomic layer deposition of NiSi on itself. The slab was cut from the crystal at rev-vdW-DF2's lattice (a = 5.156, b = 3.364, c = 5.600 Å), and is 6.7 Å thick, with its lowest 40% of atoms held and Ni and Si outermost. In rev-vdW-DF2 its surface energy is 16% above that of the lowest face that was tried, (111), at chemical potentials midway between those of the film's equilibria with its two neighbouring solids. In rev-vdW-DF2's tests of this slab with Cl, CO and an adatom, a finer k-mesh than the energies' moved an energy of adsorption by up to 0.01 eV (0.9%), a wider cell (where the site was the same) by 0.05 eV (3.9%), and more held layers by 0.03 eV (2.3%), where the percentages are of those energies' mean size. Large adsorbates in the wide cell also shift the top atoms sideways, by up to 0.5 Å, which those tests don't cover. ", "method": "Plane-wave PAW DFT in our DFT code. rev-vdW-DF2 made the structures and vibrations, from starts that learned potentials proposed, and r²SCAN+rVV10, optB88-vdW and RPBE are single points on those structures. optB88-vdW is close kin to rev-vdW-DF2, so their agreement shows little, and RPBE has no dispersion, so it binds large fragments too weakly. A star marks what is adsorbed. Each fragment is alone in its cell on a clean face, where a film that grows is crowded and rough. Energies are electronic, with no zero-point energy unless they say so. The slab is Ni60Si60, with its lowest 48 atoms held, in a cell of 1.73 nm² by 25 Å, with a dipole correction. Its k-mesh is 2×2 shifted for structures and 3×3 shifted for energies, which are extrapolated from a Gaussian smearing of 0.2 eV. Each energy had a search for lower electronic states. rev-vdW-DF2's also tested for a magnet, and the other methods have spin only where it found one. Wavenumbers are with the slab held still, so by the reduced mass the stretch of a bond to one of its atoms is too low, by up to about half where that atom is much the lighter. Reactants and products are each at their lowest found, and apart, from runs that aren't among those timed here. For a metal complex that any cycle doses, a whole silane, H2, O2, O3 and N2O, that is only among the forms in which it lands from the gas. Atoms count as bonded within 1.22 times the sum of their covalent radii plus 0.1 Å, and hollows of different stacking aren't told apart.", "search": "The learned potential PET-MAD began 18 scans and 40 guesses with the bonds half made, and refined the lowest, which it also tried at 24 other places. Another learned potential climbed from 32 copies of the lowest tops. DFT tried 4 of the lowest paths, and a lower one may exist. Moves between sites and conformers are taken to be faster than the step. One calculator jumped between all these structures, which is the likely cause of any warning on its trajectory's energy.", "known_errors": ["Against 15 barriers of small molecules on Ru, Rh, Ir and NiAl, derived from measurements (three are those of functionals that match molecular beams, one of them RPBE), the mean absolute error was 0.41 eV (46% of the mean size) in rev-vdW-DF2, 0.50 (55%) in r²SCAN+rVV10, 0.35 (39%) in optB88-vdW and 0.16 (18%) in RPBE. On average rev-vdW-DF2 put the 7 from the gas 0.56 eV (77%) too low, the 5 splittings on the surface 0.29 eV (31%) too low and the 3 recombinations 0.28 eV (22%) too high. In rev-vdW-DF2, 29 differences between them of over 0.2 eV (0.87 on average) were 58% off, and 86% had the right sign. So rev-vdW-DF2 missed our pass mark (0.2 eV and 25%, with differences under 50% off and 85% right in sign). RPBE met it. Trends between faces are barely tested. No measured case had a halogen, a precursor or a large ligand, or was on Mo or a silicide.", "In all 26 whole reactions that were checked against tabulated enthalpies (of metal halides, carbonyls and RuO₄), all four methods put the way from the gaseous precursor to the film too far uphill, by a mean 1.6 to 1.9 eV a molecule (47% to 57% of the mean size). Their spread doesn't show this error, and how it's shared among the steps is unknown.", "A random 162 steps were searched again on PET-MAD alone, about three times as hard and from another seed. In rev-vdW-DF2 its top was over 0.1 eV lower (about 14% of a typical barrier) in 24, and that much higher in 11. Only 10 of the lower ones were converged saddles that lead to the products, and those were at most 0.5 eV lower.", "As a test of the program alone, VASP made r²SCAN+rVV10 single points on the same structures for 1099 steps of smaller fragments without spin. Its barriers differed from our DFT code's by a mean 0.004 eV (0.6% of their mean size), and by at most 0.03."], "outcome": "The top is a saddle that was converged on DFT's forces, with a negative curvature along its mode. DFT relaxations from its two sides gave the structures before and after it. Those could stop at 0.05 eV/Å, so either may be a shelf and no true minimum.", "top_above_the_reactants_eV": {"rev-vdW-DF2": 0.66, "r²SCAN+rVV10": 0.26, "optB88-vdW": 0.62}, "rates": {"about": "By transition-state theory, at kT/h over the highest in free energy of the top and the two sides, with no tunnelling, diffusion or count of equivalent paths. Where two fragments meet, a constant is per site, and is to be multiplied by both coverages. The adsorbate's atoms vibrate harmonically on a rigid slab, with imaginary modes and those under 50 cm⁻¹ raised to that, which understates the entropy of what is loosely bound.", "°C": [200, 300, 400], "forward": {"rev-vdW-DF2_zero_point_change_to_the_top_eV": 0.01, "rev-vdW-DF2_prefactor_over_the_top_at_300_°C_per_s": "1.8e+12", "log10_rate_constant_per_s": {"rev-vdW-DF2": [5.1, 6.4, 7.2], "r²SCAN+rVV10": [9.4, 9.9, 10.2], "optB88-vdW": [5.6, 6.8, 7.6], "RPBE": [13.0, 13.1, 13.1], "range": [7.9, 6.7, 5.9], "range_without_RPBE": [4.3, 3.5, 3.0]}}}, "in_rev-vdW-DF2": {"apart": {"Ni(tmeda)Cl2*": "Ni to 2 Si; Cl to 1 Ni (×2)", "SiI3*": "I to 1 Ni (×2); Si to 1 Si; I to 1 Ni and 2 Si", "Ni(tmeda)Cl*": "Ni to 2 Si; Cl to 1 Ni"}, "along_the_path": {"before": {"eV_against_the_top_on_the_structures_mesh": -0.02, "parting_Ni1–Cl26_Å": 2.34, "forming_Cl26–Si29_Å": 3.54, "bonded": "Ni to 1 Ni and 1 Si; Cl to 1 Ni (×2); I to 1 Ni; Si to 1 Si; I to 1 Si"}, "top": {"eV_against_the_top_on_the_structures_mesh": 0.0, "parting_Ni1–Cl26_Å": 2.58, "forming_Cl26–Si29_Å": 3.2, "bonded": "Ni to 1 Ni and 1 Si; Cl to 1 Ni (×2); I to 1 Ni; Si to 1 Si; I to 1 Si"}, "after": {"eV_against_the_top_on_the_structures_mesh": -0.93, "parting_Ni1–Cl26_Å": 4.92, "forming_Cl26–Si29_Å": 2.1, "bonded": "Ni to 1 Ni and 1 Si; Cl to 1 Ni; I to 1 Ni (×2); Si to 1 Si; I to 1 Ni and 1 Si"}}, "at_the_top": {"bonds_to_the_slab_Å": {"Ni1–Si(s)": [2.23], "Ni1–Ni(s)": [2.7], "Cl26–Ni(s)": [2.27], "Cl27–Ni(s)": [2.27], "I28–Ni(s)": [2.67], "Si29–Si(s)": [2.46], "I30–Si(s)": [2.7]}, "own_bonds_Å": {"Ni1–N6": 2.21, "C2–N6": 1.48, "N6–C7": 1.48, "N6–C11": 1.49, "C11–C14": 1.52, "Ni1–N17": 2.16, "C14–N17": 1.49, "N17–C18": 1.48, "N17–C22": 1.48, "Ni1–Cl26": 2.58, "Ni1–Cl27": 2.36, "I28–Si29": 2.57, "Si29–I30": 2.67, "Si29–I31": 2.55}, "bader_charge_e": -0.76, "bader_charges_e": {"Ni1": 0.45, "C2": 0.3, "N6": -0.93, "C7": 0.29, "C11": 0.31, "C14": 0.3, "N17": -0.92, "C18": 0.29, "C22": 0.3, "Cl26": -0.58, "Cl27": -0.55, "I28": -0.33, "Si29": 0.79, "I30": -0.34, "I31": -0.39}, "work_function_eV": {"clean": 5.02, "with_it": 4.02}, "d_band_centre_of_the_bonded_atoms_when_clean_eV": -1.77, "moment_of_the_cell_μB": 0.87, "largest_move_of_a_slab_atom_Å": 0.65, "wavenumbers_cm-1": "36i 16 26 31 45 49 52 64 67 68 72 81 85 87 100 114 131 132 160 183 197 199 207 216 230 238 250 255 268 277 284 286 301 324 333 376 380 440 448 462 492 568 757 782 911 937 983 989 1000 1022 1040 1078 1082 1100 1143 1166 1187 1222 1226 1265 1269 1332 1363 1385 1389 1408 1416 1423 1426 1429 1433 1438 1440 1447 1450 1453 1455 2888 2895 2897 2897 2902 2908 2984 2992 3002 3006 3008 3013 3061 3072 3072 3074", "structure_Å": "Ni1 0.00 0.00 2.09; C2 0.67 -2.41 3.99; H3 1.23 -2.81 4.85; H4 0.93 -2.97 3.08; H5 -0.41 -2.53 4.16; N6 1.01 -0.98 3.79; C7 2.49 -0.90 3.74; H8 2.81 0.13 3.57; H9 2.93 -1.28 4.68; H10 2.85 -1.52 2.90; C11 0.50 -0.17 4.92; H12 1.11 0.74 4.98; H13 0.64 -0.72 5.88; C14 -0.97 0.19 4.75; H15 -1.34 0.69 5.66; H16 -1.57 -0.72 4.60; N17 -1.17 1.06 3.56; C18 -2.61 1.15 3.22; H19 -3.00 0.16 2.95; H20 -2.73 1.83 2.37; H21 -3.19 1.54 4.08; C22 -0.74 2.44 3.88; H23 0.30 2.47 4.21; H24 -0.83 3.06 2.98; H25 -1.39 2.86 4.67; Cl26 -1.80 -1.85 2.12; Cl27 1.59 1.74 2.06; I28 -3.90 -5.73 2.87; Si29 -4.63 -3.31 2.39; I30 -7.27 -3.71 2.53; I31 -4.50 -2.06 4.60; Si(s) -0.73 0.38 0.02; Ni(s) 1.53 -0.58 -0.06; Ni(s) -0.73 -1.95 0.13; Ni(s) 2.72 1.81 0.10; Ni(s) -4.10 -5.81 0.22; Si(s) -4.21 -3.49 -0.03; Si(s) -7.99 -3.53 -0.06"}}, "notes": ["SiClI3* has no energy, as it relaxed to SiClI2* + I*.", "Whatever has over nine atoms other than H is in a wider cell than the rest. Each energy is taken against its own cell's clean slab.", "Past the top further bonds part, to give Ni(tmeda)Cl* + SiClI2* + I*, so the path doesn't end at the equation's products, and any backward rate follows only from detailed balance.", "In RPBE the top lies below the reactants or the products, so the barrier is only the rise to the higher of those."], "doubts": ["Some of these results are doubtful; see the notes after them."], "notes_on_the_results": {"doubts": ["The top moves distant atoms of the slab by up to 0.44 Å, so its energy may include a change of the face itself."]}, "run_times": ["a search for a fragment's poses with the learned potential PET-MAD (147 atoms): 2,818 s on 16 vCPUs (AMD EPYC).", "a search for a step's saddles with the learned potential PET-MAD (151 atoms): 6,631 s on 16 vCPUs (Intel Xeon).", "rev-vdW-DF2 search for a saddle and its ends in our DFT code, with the learned potential PET-MAD choosing the steps, 2 runs (151 atoms): 2,277 to 8,328 s each on 16 vCPUs (Intel Xeon).", "rev-vdW-DF2 relaxation of a slab in our DFT code (120 atoms): 128 s on 16 vCPUs (Intel Xeon).", "rev-vdW-DF2 single point on a slab in our DFT code, with a search for lower electronic states, 2 runs (120 atoms): 95 to 746 s each on 16 vCPUs (Intel Xeon).", "r²SCAN+rVV10 single point on a slab in our DFT code, with a search for lower electronic states (120 atoms): 472 s on 16 vCPUs (Intel Xeon).", "optB88-vdW single point on a slab in our DFT code, with a search for lower electronic states (120 atoms): 124 s on 16 vCPUs (AMD EPYC).", "RPBE single point on a slab in our DFT code, with a search for lower electronic states (120 atoms): 119 s on 16 vCPUs (Intel Xeon).", "searches for saddles and their ends with a learned potential, and not DFT (151 atoms): 38 s on one shared H100.", "rev-vdW-DF2 single point on a slab in our DFT code, with a search for lower electronic states (151 atoms): 518 s on 32 vCPUs (AMD EPYC).", "r²SCAN+rVV10 single point on a slab in our DFT code, with a search for lower electronic states (151 atoms): 425 s on 32 vCPUs (AMD EPYC).", "optB88-vdW single point on a slab in our DFT code, with a search for lower electronic states (151 atoms): 242 s on 32 vCPUs (AMD EPYC).", "RPBE single point on a slab in our DFT code, with a search for lower electronic states (151 atoms): 200 s on 32 vCPUs (AMD EPYC).", "rev-vdW-DF2 force constants of an adsorbate by finite differences in our DFT code, 6 runs (151 atoms): 1,570 to 4,908 s each on 16 vCPUs (AMD EPYC, Intel Xeon)."]}